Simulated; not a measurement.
{"formula": "Ce2Co12P7", "space_group": "P-6", "property": "orbital make-up of the electronic states", "method": {"name": "r²SCAN, with Löwdin's projections of the states", "program": "our DFT code", "known_error": "In our tests on 61 crystals, our DFT code and VASP agreed within 0.05 eV on a centre and 1 point on a share nine times in ten, but another choice of orbitals often changes a share by 10 to 60% of itself, and typically moves a centre by 0.1 eV, or by 0.3 for an early metal's d and 0.7 for a metal's p."}, "notes": ["Our DFT code projects the states on free atoms' orbitals, made orthogonal by Löwdin's method, and our own script averages over energy, so counts and shares are approximate.", "A shell's centre is the mean energy of the middle 80% of its filled states, over all its element's atoms, and its marks are the means around their 10% and 90% points. Its count includes its share of the bonds, so a formally empty shell has one too.", "Energies are from the Fermi level, and states are counted down to −12 eV, or −17 for Ce 5d and P 3p. A shell may have gaps between its marks, so its centre is a mean and needn't be a level. Weight in a distant band can pull a mark far out, and the centre too.", "Densities of states are of both spins, and are converged to about 5%, except beside narrow peaks and in dips. Those at the Fermi level are averaged over about 0.1 eV, so beside a steep edge they take in its tail.", "The rest of the states lies in shells that aren't named, such as most elements' outer s, or in no orbital, as between the atoms. Most metals' empty p shells aren't projected on, so their neighbours' counts and shares take in part of that weight.", "The d shell of Ce is wide enough to take in part of the neighbours' states, so its weight in the filled states and at the Fermi level can be too high.", "These states are calculated without spin–orbit coupling, which would split Ce 4f.", "The remaining notes are on the crystal's structure and ground state.", "r²SCAN leaves the 4f electron of trivalent Ce at the Fermi level, which can make an insulator a metal. A partly filled 4f shell has several states in r²SCAN, and a calculation can end in one that is up to 0.1 eV per atom above the lowest. r²SCAN puts the magnetic metals Cr, Fe and Co too low in energy beside many of their compounds, so one that has been made can seem unstable, most of all where that element is among its competing phases.", "r²SCAN can give a metal moments that are too large, or that the real one lacks, and can choose the wrong order."], "values": {"filled_shells": {"Ce 5d": {"electrons_per_atom": 2.9, "centre_eV": -3.62, "lower_mark_eV": null, "upper_mark_eV": -0.8}, "Ce 4f": {"electrons_per_atom": 1.1, "centre_eV": -1.22, "lower_mark_eV": -3.6, "upper_mark_eV": -0.2}, "Co 3d": {"electrons_per_atom": 7.9, "centre_eV": -2.26, "lower_mark_eV": -4.8, "upper_mark_eV": -0.8}, "P 3p": {"electrons_per_atom": 3.6, "centre_eV": -5.32, "lower_mark_eV": -7.2, "upper_mark_eV": -2.5}}, "states_at_the_fermi_level_per_eV_per_atom": 0.43, "mean_states_per_eV_per_atom_in_ranges_from_the_fermi_level": {"−1.5 to 0 eV": 1.09, "−0.3 to 0 eV": 0.44, "0 to 0.3 eV": 0.46, "0 to 1.5 eV": 1.34}, "shares_at_the_fermi_level_percent": {"Co 3d": 62, "P 3p": 15, "Ce 4f": 12, "Ce 5d": 7, "the rest": 5}, "states_at_the_fermi_level_per_eV_per_atom_of_its_element": {"Ce 5d": 0.31, "Ce 4f": 0.55, "Co 3d": 0.46, "P 3p": 0.19}}, "structure": {"cell": {"a": 8.971, "c": 3.64}, "sites": [["Ce", "1a", 0, 0, 0], ["Ce", "1d", "1/3", "2/3", 0.5], ["Co", "3j", 0.1017, 0.3947, 0], ["Co", "3j", 0.3962, 0.211, 0], ["Co", "3k", 0.0453, 0.7661, 0.5], ["Co", "3k", 0.539, 0.1003, 0.5], ["P", "1e", "2/3", "1/3", 0], ["P", "3j", 0.0688, 0.6297, 0], ["P", "3k", 0.2674, 0.0386, 0.5]], "relaxed_in": "r²SCAN", "starting_structure": "a calculated one from the Materials Project"}, "ground_state": {"method": "r²SCAN", "program": "our DFT code", "energy_above_hull_meV_per_atom": 2, "magnetic_order": "ferromagnetic"}, "notes_on_the_results": {"notes": ["Part of Ce 5d lies far down, among the s bands, which pull its lower mark down to −10.0 eV, so that isn't given as a value.", "Within 1.5 eV of the Fermi level the density of states, per eV and atom and averaged over about 0.1 eV, is highest (3.33) at +0.65 eV. It stays above half of that from +0.48 to +0.93 eV. Within 1.5 eV of the Fermi level it is lowest (0.40) at +0.10 eV."]}, "run_times": {"this_property": ["Our DFT code, r²SCAN single point with density of states (21 atoms, 250 k-points, 1,458-point k-mesh for the density of states, spin-polarised): 4.4 min on 16 vCPUs (AMD EPYC)."]}}